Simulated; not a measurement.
{"formula": "Y2Ru3Ga", "space_group": "P6_3/mmc", "property": "Mössbauer parameters", "of": {"nucleus": "99Ru"}, "method": {"name": "r²SCAN", "program": "dft", "known_error": "In our tests its isomer shifts missed 11 measured ones by 0.06 mm/s on average, of a range of 1.9."}, "notes": ["The parameters are for atoms at rest. Velocities are for the γ ray of 89.4 keV. The coupling is eQVzz, for the excited level's tabulated quadrupole moment Q of +231 mb (Stone, IAEA, INDC(NDS)-0833, 2021).", "The hyperfine field rests on the calculated magnetic order, leaves out its orbital and dipolar parts, which can be as large, and isn't given as a value. In our tests on two oxides, with parallel spins, it was 0.9 and 2.9 times the measured one.", "The isomer shift is against Ru metal, from the density at the nucleus by a straight line that is fitted to the measured shifts of 11 sites. Four of those are complex ions, which we calculated in salts of our own choice. We haven't compared this nucleus's calculated couplings with measured ones.", "The gradients are those of the magnetic state, whose order, uneven filling of the orbitals or slight distortion can give a site a gradient or an asymmetry that the structure's symmetry forbids.", "The remaining notes are on the crystal's structure and ground state.", "r²SCAN can give a metal moments that are too large, or that the real one lacks, and can choose the wrong order."], "caution": "The crystal's structure or ground state is in some doubt; see the notes after the results.", "values": {"sites": {"Ru": {"isomer_shift_mm_per_s": -0.03, "quadrupole_coupling_mm_per_s": -0.46, "Vzz_1e21_V_per_m2": -6.0, "asymmetry": 0.7, "Vzz_axis": "at right angles to c", "contact_hyperfine_field_T": null}}}, "structure": {"cell": {"a": 5.398, "c": 8.558}, "sites": [["Y", "4f", "1/3", "2/3", 0.0672], ["Ru", "6h", 0.829, 0.658, 0.25], ["Ga", "2a", 0, 0, 0]], "relaxed_in": "r²SCAN", "starting_structure": "a calculated one from the Open Quantum Materials Database"}, "ground_state": {"method": "r²SCAN", "program": "dft", "energy_above_hull_meV_per_atom": 11, "magnetic_order": "ferromagnetic"}, "notes_on_the_results": {"notes": ["At Ru the calculation gives a contact hyperfine field of −23.3 T, counted as positive along the crystal's net spin moment.", "By Löwdin's projections, Ru's d orbitals hold 7.33 electrons, and dxy + dx²−y² − (dxz + dyz)/2 − dz² is +0.23, with z along the axis of Vzz. These counts move charge from anions to cations, so they compare only between sites with like neighbours, and to about 0.03 electron. A positive imbalance makes Vzz more positive, but uneven p orbitals, which aren't counted, often outweigh it.", "The remaining notes are on the crystal's structure and ground state.", "The ground state leaves out spin–orbit coupling, which is strong on Ru, and can change or remove the moments, and with them the order and any gap."]}, "run_times": {"this_property": ["r²SCAN single point with electric field gradients, 2 runs (12 atoms, spin-polarised): 20 s (1,152 k-points) and 28 s (486 k-points) on 16 vCPUs.", "r²SCAN single point (12 atoms, 486 k-points, spin-polarised): 51 s on 16 vCPUs (Intel Xeon).", "Together these used 26 vCPU-minutes."]}}